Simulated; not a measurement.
{"material": "amorphous In₆₀Al₄₀ oxide", "family": "amorphous oxide semiconductors", "design": {"base": "In", "second": "Al", "second_percent": 40, "third": null, "third_percent": 0, "fourth": null, "fourth_percent": 0}, "nominal_atomic_percent": {"Al": 16.0, "In": 24.0, "O": 60.0}, "method": "One cell of this glass, which learned potentials quenched from the melt and DFT then relaxed. One cell's values scatter about the glass's. Springs kept the hot anions from pairing. So fast a quench leaves more disorder than a real glass has, and the composition may really crystallise or unmix. VASP then calculated the cells in r²SCAN+rVV10 at one k-point, without spin. A cell counts as relaxed if no force is over 0.15 eV/Å. A learned potential proposes how the ions follow a strain or a field, and directions in which it slides are pinned. That can leave one cell's modulus a fifth too high. The moduli are Voigt's averages, an upper bound. Neighbours are counted within 1.32 times the cation's usual distance to its three nearest anions, and their means are over the cations. The mean bond length averages each kind of bond's median. The formation energy is from the elements' crystals and molecules, whose runs had their own cutoff and k-meshes, with no correction. The electrons' responses are plain r²SCAN's. The spectrum is of independent electrons on a finer mesh, with the empty bands raised by HSE06's shift. Tauc's line is fitted where α is 30,000 to 200,000 per cm, and no gap is given where it ends well below the cells' lowest transitions. The index is at 633 nm, from ε∞ in a finite field, with that spectrum's dispersion.", "check_against_measurements": {"summary": "Against measurements on dense films and bulk glasses of oxides and oxynitrides, this method's mean error, and its root-mean-square error in a change, were: density 1% low and 5% (45 cases); Young's modulus 18% low and 21% (29 cases); index 1% high and 3% (34 cases); dielectric constant κ 3% low and 37% (76 cases); Tauc gap 13% low and 23% (31 cases, and 1 with no value). Over amorphous materials of all sorts, they were 1% high and 2% for 50 bond lengths, and 1% high and 13% for 53 coordination numbers. No formation energy or thermal conductivity was compared.", "properties": {"density": {"bar": "met", "least_change_taken_as_resolved": "12%"}, "Young's modulus": {"bar": "missed, with an error in a change of 21% (23% among films), against a bar of 11% and 64% for predicting no change", "least_change_taken_as_resolved": "26%"}, "refractive index": {"bar": "missed, with an error in a change of 4.1% among films, against a bar of 3.5% and 19% for predicting no change", "least_change_taken_as_resolved": "7%"}, "dielectric constant κ": {"bar": "missed, with an error in a change of 37% (45% among films), against a bar of 15% and 90% for predicting no change", "least_change_taken_as_resolved": "57%"}, "mean bond length": {"bar": "missed, with an error in a change of 2.7% among films, against a bar of 2% and 22% for predicting no change", "least_change_taken_as_resolved": "4%"}, "mean coordination number": {"bar": "missed, with an error in a change of 13% (15% among films), against a bar of 10% and 69% for predicting no change", "least_change_taken_as_resolved": "17%"}}}, "atoms_in_the_cell": {"Al": 16, "In": 24, "O": 60}, "density_g_per_cm3": 5.476, "youngs_modulus_gpa": 100.13, "mean_coordination": 5.1, "mean_bond_length_angstrom": 2.034, "formation_energy_ev_per_atom": -2.329, "static_dielectric_constant": 12.72, "refractive_index": 1.937, "tauc_gap_ev": 2.727, "bulk_modulus_gpa": 97.038, "shear_modulus_gpa": 37.699, "electronic_dielectric_constant": 3.604, "hse06_gap_between_levels_at_gamma_ev": 2.541, "failures": [], "structure_from_the_learned_potential": {"cubic_cell_side_angstrom": 10.822, "positions_angstrom": {"Al": [[9.149, 0.599, 10.504], [1.895, 0.146, 8.955], [8.002, 1.543, 2.406], [5.484, 3.314, 8.038], [0.772, 4.673, 1.956], [3.744, 4.573, 1.508], [6.646, 3.912, 3.089], [3.234, 9.931, 1.206], [0.903, 8.893, 3.198], [3.041, 0.052, 4.089], [4.187, 0.817, 6.735], [6.469, 5.932, 8.71], [7.394, 8.796, 9.683], [5.901, 9.836, 2.452], [1.178, 7.521, 8.635], [9.376, 5.151, 7.951]], "In": [[6.789, 6.999, 3.864], [2.986, 6.583, 3.931], [4.186, 8.603, 9.014], [10.008, 5.985, 10.524], [1.019, 4.28, 5.939], [10.51, 2.472, 3.772], [10.342, 1.703, 7.301], [1.997, 3.729, 9.628], [5.103, 9.077, 5.555], [1.242, 9.391, 6.272], [8.59, 7.78, 6.57], [10.086, 6.515, 3.679], [7.954, 3.141, 5.743], [4.326, 3.537, 5.014], [3.38, 6.11, 7.267], [4.801, 0.693, 10.035], [6.411, 6.569, 0.736], [2.518, 7.058, 0.463], [7.74, 3.118, 9.924], [9.873, 8.86, 0.68], [7.438, 0.171, 7.631], [4.415, 1.877, 2.23], [8.792, 10.183, 4.357], [1.295, 1.379, 0.826]], "O": [[9.999, 9.024, 5.636], [2.973, 5.059, 5.376], [7.873, 6.045, 7.643], [8.204, 9.088, 8.115], [0.706, 2.243, 5.564], [10.459, 6.51, 8.294], [2.719, 6.705, 9.203], [3.285, 3.07, 0.667], [2.038, 4.419, 7.733], [6.126, 7.475, 9.539], [6.022, 10.053, 9.203], [0.304, 4.611, 3.961], [6.459, 8.21, 2.125], [10.698, 10.782, 0.209], [7.186, 3.122, 7.662], [7.199, 8.749, 5.12], [9.779, 3.938, 6.713], [4.386, 5.938, 0.707], [0.725, 0.121, 7.58], [1.386, 10.165, 4.26], [2.707, 0.141, 10.64], [9.475, 4.255, 9.464], [3.554, 0.557, 8.339], [3.959, 8.631, 0.229], [10.009, 8.665, 2.759], [6.891, 5.004, 10.156], [7.219, 0.015, 3.023], [4.487, 9.818, 3.572], [8.846, 1.267, 8.881], [5.65, 2.477, 9.599], [4.647, 7.839, 7.177], [10.193, 5.749, 1.783], [8.528, 6.366, 4.935], [8.524, 1.898, 0.681], [0.532, 7.689, 10.47], [2.658, 0.519, 2.313], [2.374, 5.466, 2.283], [7.048, 5.484, 2.445], [3.853, 1.66, 4.294], [1.137, 7.395, 4.089], [1.638, 7.397, 6.831], [4.815, 7.138, 4.526], [5.777, 0.13, 6.435], [2.054, 8.723, 1.89], [1.165, 4.996, 0.152], [6.321, 4.047, 4.86], [8.195, 9.985, 10.774], [3.269, 10.386, 5.862], [4.412, 2.576, 6.866], [5.11, 5.039, 7.985], [8.364, 3.026, 3.598], [8.433, 7.449, 10.718], [9.611, 0.788, 3.029], [1.142, 1.867, 9.48], [8.657, 1.07, 6.032], [4.989, 0.013, 1.235], [6.426, 2.434, 2.126], [2.023, 9.168, 8.708], [0.645, 2.916, 1.978], [4.641, 4.026, 2.908]]}}, "structure_relaxed_by_dft": {"cubic_cell_side_angstrom": 10.794, "positions_angstrom": {"Al": [[9.123, 0.598, 10.478], [1.881, 0.132, 8.919], [7.989, 1.54, 2.394], [5.466, 3.306, 8.021], [0.762, 4.655, 1.97], [3.736, 4.56, 1.499], [6.65, 3.896, 3.081], [3.224, 9.911, 1.2], [0.879, 8.893, 3.186], [3.02, 0.049, 4.072], [4.157, 0.82, 6.684], [6.446, 5.931, 8.695], [7.368, 8.791, 9.659], [5.888, 9.814, 2.442], [1.171, 7.491, 8.616], [9.347, 5.138, 7.919]], "In": [[6.792, 6.968, 3.877], [2.981, 6.582, 3.917], [4.18, 8.601, 8.986], [9.967, 5.956, 10.506], [1.018, 4.288, 5.92], [10.498, 2.436, 3.787], [10.343, 1.709, 7.311], [1.996, 3.723, 9.604], [5.095, 9.047, 5.539], [1.235, 9.349, 6.241], [8.595, 7.755, 6.575], [10.058, 6.504, 3.68], [7.944, 3.134, 5.727], [4.315, 3.537, 5.009], [3.375, 6.09, 7.25], [4.776, 0.707, 10.002], [6.407, 6.565, 0.737], [2.502, 7.038, 0.467], [7.727, 3.108, 9.902], [9.843, 8.833, 0.68], [7.42, 0.186, 7.597], [4.411, 1.865, 2.238], [8.773, 10.157, 4.349], [1.279, 1.378, 0.815]], "O": [[9.981, 8.987, 5.613], [2.963, 5.057, 5.352], [7.839, 6.025, 7.625], [8.192, 9.081, 8.099], [0.745, 2.239, 5.571], [10.415, 6.513, 8.242], [2.704, 6.657, 9.19], [3.278, 3.064, 0.638], [2.035, 4.399, 7.711], [6.104, 7.471, 9.515], [6.004, 10.046, 9.171], [0.307, 4.602, 3.944], [6.458, 8.189, 2.136], [10.676, 10.742, 0.186], [7.163, 3.087, 7.639], [7.192, 8.723, 5.125], [9.76, 3.928, 6.686], [4.388, 5.924, 0.709], [0.696, 0.079, 7.561], [1.352, 10.178, 4.236], [2.694, 0.15, 10.605], [9.467, 4.232, 9.425], [3.537, 0.54, 8.296], [3.947, 8.606, 0.232], [9.959, 8.64, 2.759], [6.897, 5.001, 10.133], [7.186, 0.035, 3.034], [4.458, 9.781, 3.546], [8.822, 1.267, 8.861], [5.629, 2.492, 9.59], [4.642, 7.811, 7.159], [10.147, 5.725, 1.788], [8.517, 6.319, 4.953], [8.53, 1.911, 0.684], [0.518, 7.655, 10.437], [2.659, 0.533, 2.303], [2.365, 5.462, 2.27], [7.037, 5.471, 2.44], [3.852, 1.637, 4.323], [1.138, 7.403, 4.085], [1.641, 7.362, 6.808], [4.814, 7.111, 4.516], [5.756, 0.14, 6.402], [2.023, 8.719, 1.872], [1.14, 4.967, 0.161], [6.309, 4.042, 4.846], [8.151, 9.974, 10.77], [3.252, 10.324, 5.837], [4.388, 2.575, 6.857], [5.098, 5.029, 7.977], [8.344, 3.01, 3.582], [8.406, 7.438, 10.679], [9.598, 0.771, 3.002], [1.121, 1.862, 9.416], [8.661, 1.067, 6.006], [4.98, 0.014, 1.223], [6.415, 2.434, 2.099], [2.02, 9.126, 8.702], [0.667, 2.898, 1.998], [4.616, 3.999, 2.906]]}}, "run_times": ["melt and quench on the learned potential PET-MAD-S 1.6, 6 runs (100 atoms): 2,269 to 4,224 s each on 16 vCPUs (AMD EPYC, Intel Xeon).", "r²SCAN+rVV10 relaxation in VASP, 6 runs (100 atoms): 556 to 1,866 s each on 16 vCPUs (AMD EPYC, Intel Xeon).", "r²SCAN response to a field in VASP, 4 runs (100 atoms): 1,176 to 2,407 s each on 16 vCPUs (AMD EPYC, Intel Xeon).", "r²SCAN+rVV10 force constants in VASP, 4 runs (100 atoms): 546 to 1,045 s each on 16 vCPUs (AMD EPYC, Intel Xeon).", "r²SCAN+rVV10 elastic constants in VASP, 6 runs (100 atoms): 1,019 to 1,671 s each on 16 vCPUs (AMD EPYC).", "HSE06 levels in VASP, 4 runs (100 atoms): 154 to 188 s each on 16 vCPUs (AMD EPYC, Intel Xeon).", "r²SCAN optical spectrum in VASP, 4 runs (100 atoms): 939 to 2,953 s each on 16 vCPUs (AMD EPYC, Intel Xeon)."]}